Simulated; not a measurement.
{"material": "amorphous Hf₀.₈Al₀.₂O₁.₉ on 3C-SiC", "family": "amorphous insulators on silicon, germanium and other cubic channels", "design": {"channel": "3C-SiC", "host": "Hf", "guest": "Al", "share": 0.2, "nitrogen": 0}, "what": "one periodic stack of amorphous Hf₀.₈Al₀.₂O₁.₉ and 3C-SiC(001), with two interfaces", "formula": "Al6Hf24C60O77Si70", "method": "A stack is periodic, with two abrupt interfaces on 3C-SiC(001), and has no native oxide, interlayer, hydrogen or fixed charge. Both of the channel's faces end in Si. The insulator has just enough extra anions to take the electrons of the faces' cut bonds. The insulator was melted and quenched between the faces by the learned potential PET-MAD, with every mass set to 25 u, under restraints that keep the channel whole, its back bonds free of anions, the anions apart and the film unpolarised. Then r²SCAN relaxed it for up to about eight steps at one k-point, with the channel's inner planes held, and lined up the two sides by the potentials at their atoms. The insulator's edges are medians over 6 cells of the glass alone, which PET-MAD quenched and r²SCAN relaxed. They are from PBE0 with 1/ε∞ of exact exchange, in one snapshot of PET-MAD's zero-point and 300 K vibrations. The channel's edges are HSE06's at r²SCAN's lattice, with the valence edge raised as spin–orbit coupling raises r²SCAN's. The code is our DFT code, but for the channel's lattice and spin–orbit shift and the glass's ε∞, which are VASP's.", "check_against_measurements": {"summary": "This method failed its check, against internal photoemission from one group on 12 channels and photoemission from seven groups on silicon. Between channels, a change in the insulator's conduction edge over the channel's valence edge was 0.68 eV off (root mean square), where 0.5 was allowed and predicting no change gives 0.70. A change of insulator was 0.69 eV off for electrons, against 0.64, and 0.87 for holes, against 0.92. Without silica, both were about twice as far off as predicting no change. Against internal photoemission, the conduction edges of insulators other than silica lay 0.5 eV too low on silicon, on average, and 0.5 eV too high on germanium. Barriers for holes were 0.7 eV too high on average, and Al₂O₃'s and HfO₂'s on silicon 0.9 to 2.3 eV too high. Nine of the alloy channels weren't compared, SiGe among them. The channel's gap, which the barrier for electrons subtracts, is unchecked, as are the density, the permittivity and the bonds.", "properties": {}}, "caveats": ["The potential feels no long-range field, and it sets where the ions near the interface end up, and so the interface's dipole. Melting eight pairs again in r²SCAN moved their mean barriers by up to 0.7 eV, and the standard errors leave that out.", "A stack has a gap if r²SCAN gives it over 0.3 eV at its one k-point. The others are averaged in, and the mean is unsound if they are the majority.", "By our own rule, a cell is partly crystallised if its cations' strongest Bragg peak is over half a perfect crystal's. Glassy ones have 0.15 to 0.4 of it, and some lie between.", "The hybrid's gaps of these glasses can miss those of real films by about 2 eV either way. Silica's is 9.9 eV against a measured 8.9 (Afanas'ev and Stesmans, 2000)."], "this_stack": {"electron_barrier_ev": 2.794, "hole_barrier_ev": 1.374, "r2scan_gap_at_one_k_point_ev": 2.687}, "mean_of_all_stacks": {"electron_barrier_ev": 2.66, "hole_barrier_ev": 1.508, "percent_with_a_gap": 100.0}, "partly_crystallised": false, "strongest_bragg_peak_of_the_cations": 0.261, "mean_atom_of_the_channel_faces": {"bonds_to_insulator_anions": 2.0, "bonds_to_insulator_cations": 0.0, "bonds_along_the_face": 0.0, "share_with_under_four_bonds": 0.0}, "largest_force_left_ev_angstrom": 0.102, "quench_ps": 13.8, "structure_from_learned_potential": {"lattice_angstrom": [[8.708, 4.354, 0.0], [-4.354, 8.708, 0.0], [0.0, 0.0, 33.547]], "sites_fractional": [["Si", 0.0381, 0.005, 0.3946], ["Si", 0.3191, 0.1075, 0.3855], ["Si", 0.1847, 0.3956, 0.3866], ["Si", 0.4685, 0.4867, 0.3909], ["Si", 0.3904, 0.797, 0.3858], ["Si", 0.6679, 0.896, 0.3886], ["Si", 0.6029, 0.2019, 0.3875], ["Si", 0.8954, 0.2995, 0.3888], ["Si", 0.8192, 0.6174, 0.3941], ["Si", 0.1128, 0.7067, 0.3856], ["C", 0.2501, 0.2519, 0.355], ["C", 0.3522, 0.951, 0.3546], ["C", 0.4444, 0.6428, 0.3571], ["C", 0.5445, 0.3513, 0.3571], ["C", 0.6465, 0.0495, 0.3561], ["C", 0.7466, 0.7497, 0.3589], ["C", 0.8455, 0.4576, 0.3604], ["C", 0.9526, 0.1448, 0.3603], ["C", 0.0547, 0.8576, 0.3573], ["C", 0.1457, 0.5507, 0.3557], ["Si", 0.0992, 0.1978, 0.3245], ["Si", 0.2013, 0.9028, 0.3233], ["Si", 0.2979, 0.5979, 0.3234], ["Si", 0.3995, 0.3009, 0.3233], ["Si", 0.5006, 0.0003, 0.3229], ["Si", 0.5981, 0.6955, 0.3251], ["Si", 0.6963, 0.404, 0.3257], ["Si", 0.8017, 0.0966, 0.3257], ["Si", 0.8993, 0.8035, 0.3254], ["Si", 0.9958, 0.5017, 0.3244], ["C", 0.15, 0.05, 0.292], ["C", 0.45, 0.15, 0.292], ["C", 0.35, 0.45, 0.292], ["C", 0.65, 0.55, 0.292], ["C", 0.55, 0.85, 0.292], ["C", 0.85, 0.95, 0.292], ["C", 0.75, 0.25, 0.292], ["C", 0.05, 0.35, 0.292], ["C", 0.95, 0.65, 0.292], ["C", 0.25, 0.75, 0.292], ["Si", 0.0, 0.0, 0.2596], ["Si", 0.3, 0.1, 0.2596], ["Si", 0.2, 0.4, 0.2596], ["Si", 0.5, 0.5, 0.2596], ["Si", 0.4, 0.8, 0.2596], ["Si", 0.7, 0.9, 0.2596], ["Si", 0.6, 0.2, 0.2596], ["Si", 0.9, 0.3, 0.2596], ["Si", 0.8, 0.6, 0.2596], ["Si", 0.1, 0.7, 0.2596], ["C", 0.25, 0.25, 0.2271], ["C", 0.35, 0.95, 0.2271], ["C", 0.45, 0.65, 0.2271], ["C", 0.55, 0.35, 0.2271], ["C", 0.65, 0.05, 0.2271], ["C", 0.75, 0.75, 0.2271], ["C", 0.85, 0.45, 0.2271], ["C", 0.95, 0.15, 0.2271], ["C", 0.05, 0.85, 0.2271], ["C", 0.15, 0.55, 0.2271], ["Si", 0.1, 0.2, 0.1947], ["Si", 0.2, 0.9, 0.1947], ["Si", 0.3, 0.6, 0.1947], ["Si", 0.4, 0.3, 0.1947], ["Si", 0.5, 1.0, 0.1947], ["Si", 0.6, 0.7, 0.1947], ["Si", 0.7, 0.4, 0.1947], ["Si", 0.8, 0.1, 0.1947], ["Si", 0.9, 0.8, 0.1947], ["Si", 1.0, 0.5, 0.1947], ["C", 0.15, 0.05, 0.1622], ["C", 0.45, 0.15, 0.1622], ["C", 0.35, 0.45, 0.1622], ["C", 0.65, 0.55, 0.1622], ["C", 0.55, 0.85, 0.1622], ["C", 0.85, 0.95, 0.1622], ["C", 0.75, 0.25, 0.1622], ["C", 0.05, 0.35, 0.1622], ["C", 0.95, 0.65, 0.1622], ["C", 0.25, 0.75, 0.1622], ["Si", 0.0, 0.0, 0.1298], ["Si", 0.3, 0.1, 0.1298], ["Si", 0.2, 0.4, 0.1298], ["Si", 0.5, 0.5, 0.1298], ["Si", 0.4, 0.8, 0.1298], ["Si", 0.7, 0.9, 0.1298], ["Si", 0.6, 0.2, 0.1298], ["Si", 0.9, 0.3, 0.1298], ["Si", 0.8, 0.6, 0.1298], ["Si", 0.1, 0.7, 0.1298], ["C", 0.25, 0.25, 0.0973], ["C", 0.35, 0.95, 0.0973], ["C", 0.45, 0.65, 0.0973], ["C", 0.55, 0.35, 0.0973], ["C", 0.65, 0.05, 0.0973], ["C", 0.75, 0.75, 0.0973], ["C", 0.85, 0.45, 0.0973], ["C", 0.95, 0.15, 0.0973], ["C", 0.05, 0.85, 0.0973], ["C", 0.15, 0.55, 0.0973], ["Si", 0.0996, 0.2012, 0.0652], ["Si", 0.1983, 0.9032, 0.0656], ["Si", 0.2988, 0.6037, 0.0653], ["Si", 0.4036, 0.3038, 0.0634], ["Si", 0.5014, 0.0026, 0.0654], ["Si", 0.5985, 0.6977, 0.0651], ["Si", 0.6955, 0.3963, 0.0629], ["Si", 0.8005, 0.0971, 0.0648], ["Si", 0.9016, 0.797, 0.0656], ["Si", 0.0, 0.4989, 0.0651], ["C", 0.1498, 0.053, 0.0326], ["C", 0.4561, 0.1523, 0.0302], ["C", 0.3493, 0.458, 0.0315], ["C", 0.6423, 0.5469, 0.0292], ["C", 0.5504, 0.8509, 0.0345], ["C", 0.8533, 0.9447, 0.0332], ["C", 0.7485, 0.2427, 0.0301], ["C", 0.0497, 0.3499, 0.0322], ["C", 0.9497, 0.6472, 0.0326], ["C", 0.2472, 0.7559, 0.0333], ["Si", 0.0006, 0.9986, 0.0012], ["Si", 0.2985, 0.1084, 0.0014], ["Si", 0.199, 0.4049, 0.0011], ["Si", 0.4785, 0.5351, 0.9955], ["Si", 0.3948, 0.8218, 0.0032], ["Si", 0.706, 0.88, 0.003], ["Si", 0.614, 0.1654, 0.9951], ["Si", 0.9012, 0.2958, 0.0005], ["Si", 0.8011, 0.5919, 0.0009], ["Si", 0.0995, 0.7017, 0.0013], ["O", 0.0964, 0.4752, 0.7199], ["O", 0.3406, 0.7971, 0.704], ["Hf", 0.3447, 0.9885, 0.6838], ["O", 0.5647, 0.5025, 0.4286], ["O", 0.2567, 0.209, 0.5519], ["O", 0.9044, 0.1106, 0.6722], ["O", 0.6607, 0.0131, 0.9774], ["O", 0.6868, 0.1089, 0.6349], ["Hf", 0.4798, 0.323, 0.9122], ["O", 0.309, 0.4463, 0.5305], ["O", 0.8536, 0.8708, 0.4997], ["O", 0.1492, 0.5533, 0.9784], ["O", 0.9475, 0.9374, 0.6114], ["Hf", 0.8569, 0.8663, 0.559], ["O", 0.5788, 0.2967, 0.7639], ["O", 0.9194, 0.4246, 0.5298], ["O", 0.7632, 0.9342, 0.4244], ["O", 0.0504, 0.8501, 0.9785], ["O", 0.8242, 0.62, 0.7294], ["O", 0.6013, 0.5626, 0.7738], ["O", 0.9592, 0.8934, 0.7565], ["O", 0.0883, 0.1711, 0.6257], ["O", 0.8511, 0.4447, 0.9779], ["Hf", 0.114, 0.025, 0.7594], ["Hf", 0.776, 0.8356, 0.7384], ["O", 0.4105, 0.1436, 0.6316], ["O", 0.6426, 0.4719, 0.5145], ["O", 0.8395, 0.6363, 0.6384], ["O", 0.5922, 0.6333, 0.6951], ["O", 0.0606, 0.9396, 0.5401], ["Hf", 0.9082, 0.5079, 0.5935], ["O", 0.1043, 0.5273, 0.5778], ["O", 0.0457, 0.7631, 0.679], ["Hf", 0.5265, 0.0459, 0.7651], ["O", 0.5119, 0.0923, 0.7039], ["O", 0.1503, 0.0389, 0.8179], ["O", 0.991, 0.4205, 0.6483], ["O", 0.1858, 0.0652, 0.4109], ["O", 0.8172, 0.6623, 0.5587], ["Al", 0.2794, 0.5412, 0.5753], ["O", 0.9737, 0.6783, 0.4129], ["O", 0.0895, 0.2239, 0.7476], ["O", 0.6484, 0.8428, 0.5818], ["O", 0.7477, 0.2518, 0.4103], ["Hf", 0.8786, 0.1478, 0.6099], ["O", 0.5676, 0.8386, 0.7594], ["Hf", 0.4926, 0.4237, 0.8039], ["O", 0.3269, 0.2115, 0.8934], ["Hf", 0.6761, 0.4544, 0.7253], ["O", 0.1364, 0.0242, 0.694], ["O", 0.4427, 0.6899, 0.9777], ["O", 0.5991, 0.2352, 0.9518], ["O", 0.4827, 0.8763, 0.6389], ["O", 0.5511, 0.2274, 0.5559], ["Al", 0.3968, 0.3145, 0.5588], ["O", 0.1018, 0.2211, 0.4806], ["O", 0.7288, 0.0489, 0.7479], ["O", 0.2589, 0.2691, 0.6907], ["O", 0.5573, 0.7162, 0.499], ["Hf", 0.5997, 0.6555, 0.5536], ["O", 0.366, 0.4123, 0.6044], ["O", 0.8106, 0.1786, 0.4893], ["O", 0.3467, 0.9629, 0.9784], ["O", 0.4787, 0.071, 0.8223], ["O", 0.7971, 0.3326, 0.5921], ["Hf", 0.4193, 0.3305, 0.6581], ["O", 0.336, 0.5519, 0.7788], ["Hf", 0.1694, 0.055, 0.5803], ["O", 0.9518, 0.1469, 0.9781], ["O", 0.4589, 0.153, 0.4108], ["Hf", 0.9662, 0.5891, 0.6875], ["Al", 0.0486, 0.9223, 0.6571], ["O", 0.7501, 0.8739, 0.6827], ["Hf", 0.9768, 0.0684, 0.4946], ["O", 0.5399, 0.4, 0.8609], ["Al", 0.622, 0.584, 0.471], ["Hf", 0.1094, 0.3417, 0.5262], ["Hf", 0.0451, 0.2586, 0.686], ["Hf", 0.7153, 0.1538, 0.6948], ["O", 0.3197, 0.4422, 0.4119], ["O", 0.2118, 0.9083, 0.6279], ["O", 0.3228, 0.0191, 0.7496], ["Hf", 0.6501, 0.7318, 0.6457], ["O", 0.5928, 0.5804, 0.609], ["O", 0.2514, 0.2565, 0.9784], ["O", 0.3108, 0.3047, 0.8011], ["O", 0.7662, 0.6513, 0.4417], ["O", 0.0003, 0.1829, 0.5537], ["Al", 0.8632, 0.8182, 0.4505], ["Hf", 0.2487, 0.3849, 0.7449], ["O", 0.0001, 0.9486, 0.4404], ["O", 0.2508, 0.7513, 0.4109], ["Hf", 0.3033, 0.1447, 0.838], ["O", 0.4566, 0.4619, 0.9529], ["O", 0.4035, 0.469, 0.7104], ["Hf", 0.7478, 0.299, 0.5317], ["O", 0.0408, 0.3538, 0.4107], ["O", 0.754, 0.7388, 0.9782], ["O", 0.3715, 0.9733, 0.5694], ["O", 0.5255, 0.842, 0.4105], ["Al", 0.3552, 0.8365, 0.6031], ["O", 0.372, 0.6901, 0.5752], ["Hf", 0.5585, 0.048, 0.592], ["O", 0.8367, 0.3261, 0.7137], ["O", 0.7636, 0.0633, 0.5626], ["O", 0.6128, 0.3362, 0.6772], ["Hf", 0.4431, 0.6711, 0.7374]]}, "structure_after_r2scan": {"lattice_angstrom": [[8.708, 4.354, 0.0], [-4.354, 8.708, 0.0], [0.0, 0.0, 33.547]], "sites_fractional": [["Si", 0.0395, 0.0027, 0.3926], ["Si", 0.32, 0.1077, 0.3853], ["Si", 0.1867, 0.3952, 0.3867], ["Si", 0.4721, 0.4855, 0.3923], ["Si", 0.3927, 0.7973, 0.3858], ["Si", 0.6723, 0.8938, 0.3904], ["Si", 0.6042, 0.2014, 0.3879], ["Si", 0.8979, 0.2975, 0.3892], ["Si", 0.823, 0.6138, 0.3933], ["Si", 0.1156, 0.7069, 0.3851], ["C", 0.2514, 0.2522, 0.3549], ["C", 0.3535, 0.9509, 0.3546], ["C", 0.447, 0.642, 0.3578], ["C", 0.5465, 0.3511, 0.3575], ["C", 0.6494, 0.0478, 0.3572], ["C", 0.749, 0.749, 0.3592], ["C", 0.8481, 0.4555, 0.3602], ["C", 0.9535, 0.1438, 0.36], ["C", 0.0563, 0.856, 0.3562], ["C", 0.1474, 0.55, 0.3557], ["Si", 0.1004, 0.198, 0.3246], ["Si", 0.203, 0.903, 0.3231], ["Si", 0.2998, 0.5975, 0.3239], ["Si", 0.4007, 0.3016, 0.3236], ["Si", 0.5025, 0.0001, 0.3234], ["Si", 0.5995, 0.6958, 0.3255], ["Si", 0.6974, 0.4035, 0.3258], ["Si", 0.8019, 0.0964, 0.3258], ["Si", 0.9001, 0.8028, 0.3253], ["Si", 0.9973, 0.5015, 0.3244], ["C", 0.15, 0.05, 0.292], ["C", 0.45, 0.15, 0.292], ["C", 0.35, 0.45, 0.292], ["C", 0.65, 0.55, 0.292], ["C", 0.55, 0.85, 0.292], ["C", 0.85, 0.95, 0.292], ["C", 0.75, 0.25, 0.292], ["C", 0.05, 0.35, 0.292], ["C", 0.95, 0.65, 0.292], ["C", 0.25, 0.75, 0.292], ["Si", 0.0, 0.0, 0.2596], ["Si", 0.3, 0.1, 0.2596], ["Si", 0.2, 0.4, 0.2596], ["Si", 0.5, 0.5, 0.2596], ["Si", 0.4, 0.8, 0.2596], ["Si", 0.7, 0.9, 0.2596], ["Si", 0.6, 0.2, 0.2596], ["Si", 0.9, 0.3, 0.2596], ["Si", 0.8, 0.6, 0.2596], ["Si", 0.1, 0.7, 0.2596], ["C", 0.25, 0.25, 0.2271], ["C", 0.35, 0.95, 0.2271], ["C", 0.45, 0.65, 0.2271], ["C", 0.55, 0.35, 0.2271], ["C", 0.65, 0.05, 0.2271], ["C", 0.75, 0.75, 0.2271], ["C", 0.85, 0.45, 0.2271], ["C", 0.95, 0.15, 0.2271], ["C", 0.05, 0.85, 0.2271], ["C", 0.15, 0.55, 0.2271], ["Si", 0.1, 0.2, 0.1947], ["Si", 0.2, 0.9, 0.1947], ["Si", 0.3, 0.6, 0.1947], ["Si", 0.4, 0.3, 0.1947], ["Si", 0.5, 1.0, 0.1947], ["Si", 0.6, 0.7, 0.1947], ["Si", 0.7, 0.4, 0.1947], ["Si", 0.8, 0.1, 0.1947], ["Si", 0.9, 0.8, 0.1947], ["Si", 1.0, 0.5, 0.1947], ["C", 0.15, 0.05, 0.1622], ["C", 0.45, 0.15, 0.1622], ["C", 0.35, 0.45, 0.1622], ["C", 0.65, 0.55, 0.1622], ["C", 0.55, 0.85, 0.1622], ["C", 0.85, 0.95, 0.1622], ["C", 0.75, 0.25, 0.1622], ["C", 0.05, 0.35, 0.1622], ["C", 0.95, 0.65, 0.1622], ["C", 0.25, 0.75, 0.1622], ["Si", 0.0, 0.0, 0.1298], ["Si", 0.3, 0.1, 0.1298], ["Si", 0.2, 0.4, 0.1298], ["Si", 0.5, 0.5, 0.1298], ["Si", 0.4, 0.8, 0.1298], ["Si", 0.7, 0.9, 0.1298], ["Si", 0.6, 0.2, 0.1298], ["Si", 0.9, 0.3, 0.1298], ["Si", 0.8, 0.6, 0.1298], ["Si", 0.1, 0.7, 0.1298], ["C", 0.25, 0.25, 0.0973], ["C", 0.35, 0.95, 0.0973], ["C", 0.45, 0.65, 0.0973], ["C", 0.55, 0.35, 0.0973], ["C", 0.65, 0.05, 0.0973], ["C", 0.75, 0.75, 0.0973], ["C", 0.85, 0.45, 0.0973], ["C", 0.95, 0.15, 0.0973], ["C", 0.05, 0.85, 0.0973], ["C", 0.15, 0.55, 0.0973], ["Si", 0.0999, 0.201, 0.0649], ["Si", 0.1984, 0.9027, 0.0654], ["Si", 0.2991, 0.6031, 0.065], ["Si", 0.4038, 0.3035, 0.0632], ["Si", 0.5017, 0.0021, 0.065], ["Si", 0.5982, 0.6972, 0.0649], ["Si", 0.6963, 0.3963, 0.0632], ["Si", 0.8012, 0.0966, 0.0651], ["Si", 0.9017, 0.7971, 0.0654], ["Si", 0.0002, 0.4988, 0.065], ["C", 0.1503, 0.0525, 0.0326], ["C", 0.4572, 0.1528, 0.0299], ["C", 0.3498, 0.4571, 0.0313], ["C", 0.6426, 0.5463, 0.0296], ["C", 0.5501, 0.8498, 0.0345], ["C", 0.8529, 0.9446, 0.0333], ["C", 0.7508, 0.2427, 0.0315], ["C", 0.05, 0.3499, 0.0323], ["C", 0.9497, 0.6473, 0.0327], ["C", 0.2473, 0.7551, 0.0333], ["Si", 0.0005, 0.9983, 0.0014], ["Si", 0.2993, 0.1075, 0.0012], ["Si", 0.199, 0.4045, 0.001], ["Si", 0.4803, 0.5325, 0.9956], ["Si", 0.395, 0.8195, 0.0031], ["Si", 0.7054, 0.8798, 0.0032], ["Si", 0.6198, 0.166, 0.9966], ["Si", 0.901, 0.2956, 0.0008], ["Si", 0.8009, 0.5918, 0.0013], ["Si", 0.0994, 0.7016, 0.0014], ["O", 0.1841, 0.4385, 0.7191], ["O", 0.4283, 0.7504, 0.7055], ["Hf", 0.4302, 0.9431, 0.6863], ["O", 0.5641, 0.4933, 0.4313], ["O", 0.3291, 0.1702, 0.5533], ["O", 0.9948, 0.0571, 0.6729], ["O", 0.6588, 0.013, 0.978], ["O", 0.7724, 0.0621, 0.6358], ["Hf", 0.5199, 0.3234, 0.9126], ["O", 0.3824, 0.4091, 0.5325], ["O", 0.9056, 0.842, 0.5003], ["O", 0.149, 0.5534, 0.9787], ["O", 0.0347, 0.9047, 0.6093], ["Hf", 0.9328, 0.8324, 0.5589], ["O", 0.6699, 0.2508, 0.7664], ["O", 0.9908, 0.3899, 0.5321], ["O", 0.7635, 0.9219, 0.4281], ["O", 0.05, 0.8499, 0.9788], ["O", 0.9143, 0.5742, 0.7293], ["O", 0.6923, 0.5168, 0.7743], ["O", 0.0472, 0.8513, 0.7586], ["O", 0.1695, 0.1319, 0.6264], ["O", 0.8513, 0.445, 0.9787], ["Hf", 0.2007, 0.986, 0.761], ["Hf", 0.8648, 0.7898, 0.7411], ["O", 0.5008, 0.1068, 0.6342], ["O", 0.7052, 0.4409, 0.5135], ["O", 0.923, 0.6058, 0.6393], ["O", 0.6819, 0.5894, 0.6964], ["O", 0.1306, 0.9072, 0.5365], ["Hf", 0.981, 0.4716, 0.5948], ["O", 0.1789, 0.4879, 0.5801], ["O", 0.1178, 0.7388, 0.6805], ["Hf", 0.613, 0.9983, 0.7685], ["O", 0.599, 0.0405, 0.7072], ["O", 0.2321, 0.0039, 0.8194], ["O", 0.0626, 0.3795, 0.6494], ["O", 0.1851, 0.0653, 0.4098], ["O", 0.8936, 0.6279, 0.5593], ["Al", 0.3545, 0.5033, 0.5774], ["O", 0.9773, 0.6765, 0.4122], ["O", 0.1779, 0.1858, 0.7486], ["O", 0.7269, 0.8078, 0.5833], ["O", 0.7497, 0.2509, 0.4108], ["Hf", 0.9572, 0.115, 0.6098], ["O", 0.6559, 0.7912, 0.7627], ["Hf", 0.5791, 0.3836, 0.8046], ["O", 0.388, 0.191, 0.893], ["Hf", 0.764, 0.4009, 0.7265], ["O", 0.2258, 0.9897, 0.6961], ["O", 0.4418, 0.6867, 0.9777], ["O", 0.6302, 0.2439, 0.9543], ["O", 0.5632, 0.8364, 0.6409], ["O", 0.6247, 0.1918, 0.5573], ["Al", 0.4685, 0.2754, 0.5601], ["O", 0.1674, 0.1925, 0.482], ["O", 0.8154, 0.0004, 0.7514], ["O", 0.3432, 0.2343, 0.6907], ["O", 0.5999, 0.6835, 0.505], ["Hf", 0.6748, 0.6227, 0.5562], ["O", 0.4433, 0.3735, 0.6058], ["O", 0.8767, 0.1545, 0.4895], ["O", 0.3469, 0.961, 0.9787], ["O", 0.5612, 0.0261, 0.8255], ["O", 0.8679, 0.2972, 0.5928], ["Hf", 0.5059, 0.2934, 0.659], ["O", 0.4241, 0.5098, 0.7797], ["Hf", 0.242, 0.0115, 0.5801], ["O", 0.9509, 0.1464, 0.9787], ["O", 0.4592, 0.1533, 0.4106], ["Hf", 0.0549, 0.5567, 0.6874], ["Al", 0.1242, 0.9008, 0.6587], ["O", 0.826, 0.8399, 0.6863], ["Hf", 0.0404, 0.0401, 0.4934], ["O", 0.6072, 0.3827, 0.8628], ["Al", 0.6472, 0.5553, 0.4729], ["Hf", 0.1817, 0.3064, 0.5287], ["Hf", 0.1283, 0.218, 0.6868], ["Hf", 0.8017, 0.0946, 0.6964], ["O", 0.321, 0.4421, 0.4119], ["O", 0.2906, 0.874, 0.63], ["O", 0.4086, 0.9696, 0.7523], ["Hf", 0.7325, 0.6945, 0.6482], ["O", 0.676, 0.5425, 0.6109], ["O", 0.2498, 0.2552, 0.9788], ["O", 0.4022, 0.2587, 0.8003], ["O", 0.7743, 0.6367, 0.441], ["O", 0.0739, 0.1479, 0.5554], ["Al", 0.8748, 0.8074, 0.4507], ["Hf", 0.3337, 0.3451, 0.7453], ["O", 0.0071, 0.9395, 0.4375], ["O", 0.2524, 0.7525, 0.4105], ["Hf", 0.3861, 0.1063, 0.8393], ["O", 0.4668, 0.4566, 0.9531], ["O", 0.4979, 0.4228, 0.7126], ["Hf", 0.814, 0.272, 0.5321], ["O", 0.0435, 0.3506, 0.4111], ["O", 0.7534, 0.7383, 0.9787], ["O", 0.4486, 0.9358, 0.5716], ["O", 0.5264, 0.8424, 0.4108], ["Al", 0.433, 0.8005, 0.6058], ["O", 0.4485, 0.6508, 0.5796], ["Hf", 0.6379, 0.012, 0.593], ["O", 0.9226, 0.2683, 0.7155], ["O", 0.8405, 0.03, 0.563], ["O", 0.6988, 0.2826, 0.6794], ["Hf", 0.5348, 0.6273, 0.7391]]}, "definitions": "The barrier for holes is the channel's valence edge less the insulator's, and that for electrons is the insulator's conduction edge less the channel's. By our own rule, the glass's valence edge passes over one filled level for every 20 anions, which in oxides usually puts it 0.2 to 0.7 eV under the highest, and with nitrogen can put it further. Its conduction edge passes over up to as many empty levels that are spread over fewer than ten atoms.", "run_times": ["r²SCAN and HSE06 on the channel's crystal in our DFT code (8 atoms): 9 s on 16 vCPUs (AMD EPYC).", "melt, quench and vibrations of the glass with PET-MAD, 6 runs (116 atoms): 1,861 to 2,797 s each on 4 vCPUs (AMD EPYC).", "r²SCAN relaxation of the glass in our DFT code, 6 runs (116 atoms): 190 to 754 s each on 16 vCPUs (AMD EPYC, Intel Xeon).", "levels of the glass in our DFT code, once with HSE06 and twice with dielectric-dependent PBE0, 6 runs (116 atoms): 586 to 992 s each on 16 vCPUs (AMD EPYC, Intel Xeon).", "melt and quench of the insulator on the channel with PET-MAD, 10 runs (237 atoms): 567 to 1,120 s each on 16 vCPUs (AMD EPYC, Intel Xeon).", "r²SCAN relaxation of the stack in our DFT code, 10 runs (237 atoms): 98 to 261 s each on 16 vCPUs (AMD EPYC, Intel Xeon)."]}